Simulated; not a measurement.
{"formula": "La4Sb3", "space_group": "I-43d", "property": "relaxed structure and formation energy", "method": {"name": "r²SCAN+rVV10", "program": "dft", "known_error": "On compounds with a large volume per atom in our tests, it missed measured formation enthalpies by 0.06 eV per atom and volumes by 1.7% on average. Its competing phases and elements may have used one too. Put on one zero, their energies agreed within 0.13 meV per atom in nine of ten, but about one magnetic run in fifty ended in another state."}, "notes": ["A learned potential took the relaxation's first steps, and DFT finished it. No distortion of lower symmetry was looked for, except any that an order of spins or orbitals brings, so the crystal may be unstable against one.", "The values with spin–orbit coupling rest on a further run, with no atom moved. All the others leave it out.", "The hull is built from a list of measured and predicted phases of these elements, in the same method. Most of those were relaxed by a learned potential and then loosely by DFT, which in a few left the potential's cell as it was.", "The states at the Fermi level are averaged over about 0.1 eV.", "The formation energy is relative to double hcp La and rhombohedral Sb.", "Our list of phases has no other structure of this formula, so none was compared."], "structure": {"cell": {"a": 9.675}, "sites": [["La", "16c", 0.0708, 0.0708, 0.0708], ["Sb", "12a", 0.375, 0, 0.25]], "relaxed_in": "r²SCAN+rVV10", "before_relaxation": {"source": "a measured one from the Crystallography Open Database", "space_group": "I-43d", "cell": {"a": 9.649}, "sites": [["La", "16c", 0.0706, 0.0706, 0.0706], ["Sb", "12a", 0.375, 0, 0.25]]}}, "values": {"formation_energy_eV_per_atom": -1.338, "energy_above_hull_meV_per_atom": 0, "cohesive_energy_eV_per_atom": 4.95, "band_gap_eV": 0.0, "states_at_fermi_level_per_eV_per_atom": 1.14, "unenhanced_sommerfeld_coefficient_mJ_per_K2_per_mol_of_atoms": 2.68, "density_g_per_cm3": 6.75, "volume_Å3_per_atom": 32.34, "magnetic_order": "none", "formation_energy_with_spin_orbit_eV_per_atom": -1.341, "band_gap_with_spin_orbit_eV": 0.0, "states_at_fermi_level_with_spin_orbit_per_eV_per_atom": 1.14, "dimensions_of_bonding": 3, "is_polar": false, "nearest_neighbours_Å": {"La–Sb": 3.22}, "neighbours": {"La": "6 Sb (3 at 3.22 and 3 at 3.48 Å) and 3 La at 3.73 Å", "Sb": "8 La (4 at 3.22 and 4 at 3.48 Å)"}, "lowest_mixture_of_other_formulas": [{"formula": "LaSb", "space_group": "Fm-3m", "share_of_atoms": 0.571, "formation_energy_eV_per_atom": -1.52, "structure_is_from": "the Materials Project"}, {"formula": "La2Sb", "space_group": "I4/mmm", "share_of_atoms": 0.429, "formation_energy_eV_per_atom": -1.091, "structure_is_from": "the Materials Project"}], "energy_above_that_mixture_meV_per_atom": -2}, "measured": ["Measured at an unlisted temperature: a = 9.649 Å (Wang et al., Acta Crystallographica B 36, 221, 1980; COD 2106120). The relaxed volume is 0.8% larger. In the measured cell, the relaxed fractional coordinates put every atom within 0.01 Å of its measured place.", "The measured enthalpy of formation is −1.232 ± 0.022 eV per atom, at 300 K, by direct synthesis calorimetry, taken here to be of the form with space group I-43d (Borzone et al., Journal of the Less-Common Metals, 1979).", "A measured enthalpy of formation is usually for about 298 K, and from the elements in their standard states. It includes zero-point motion and the heat that the compound and its elements take up from 0 K, which a calculated formation energy leaves out.", "Measured: band gap 0 eV (anti-Th3P4 type, a metal, no gap).", "Measured: formation enthalpy -832.1 kJ/mol, or -1.232 eV/atom (300 K, direct-reaction isoperibol calorimetry).", "Measured: formation enthalpy -832.1 kJ/mol (300 K, direct-reaction isoperibol calorimetry).", "Measured: volume 31.89 Å³/atom (diffraction).", "Measured: volume 32.08 Å³/atom (diffraction)."], "notes_on_the_results": {"notes": ["The relaxed crystal is itself among the listed phases, one from the Materials Project, and the Materials Project or the COD lists a sample in its space group.", "No lower state came from starting with parallel or opposed spins. The first, coarse run had moments, which died in the relaxation."]}, "run_times": {"relaxation_and_ground_state": ["r²SCAN+rVV10 single point, 4 runs (14 atoms): from 15 s (5×5×5 k-mesh, light settings) to 28 s (6×6×6 k-mesh) on 4 vCPUs (AMD EPYC), summing to 79 s.", "r²SCAN+rVV10 single point, 7 runs (spin-polarised, light settings): from 11 s to 26 s (both of those: 14 atoms, 5×5×5 k-mesh) on 16 vCPUs (AMD EPYC), summing to 2.1 min.", "r²SCAN+rVV10 relaxation, 2 runs (14 atoms, 5×5×5 k-mesh, spin-polarised, 5 steps): 42 to 55 s each on 16 vCPUs (AMD EPYC).", "r²SCAN+rVV10 single point with band energies (14 atoms, 5×5×5 k-mesh, bands at 29 k-points): 18 s on 16 vCPUs (AMD EPYC).", "r²SCAN+rVV10 single point with density of states (14 atoms, 4×4×4 k-mesh, 8×8×8 k-mesh for the density of states): 15 s on 16 vCPUs (AMD EPYC).", "r²SCAN+rVV10+SOC single point with density of states (14 atoms, 4×4×4 k-mesh, 8×8×8 k-mesh for the density of states): 48 s on 16 vCPUs (AMD EPYC).", "Together these used 86 vCPU-minutes."]}}